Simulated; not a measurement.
{"formula": "Mg2V3O8", "space_group": "C2/m", "property": "relaxed structure and formation energy", "method": {"name": "r²SCAN+U (U = 1 eV on V)", "program": "dft", "known_error": "On oxides and halides with a U in our tests, it missed measured formation enthalpies by 0.03 eV per atom and volumes by 1% on average. Its competing phases and elements may have used any of our builds. Put on one zero, their energies agreed within 0.13 meV per atom in nine of ten, but about one magnetic run in fifty ended in another state."}, "notes": ["A learned potential took the relaxation's first steps, and DFT finished it. No distortion of lower symmetry was looked for, except any that an order of spins or orbitals brings, so the crystal may be unstable against one.", "The hull is built from a list of measured and predicted phases of these elements, in the same method. Most of those were relaxed by a learned potential and then loosely by DFT, which in a few left the potential's cell as it was.", "The energies of the metals with a U, and of O₂, F₂ and Cl₂, each have a shift that is fitted to measured formation enthalpies.", "A label such as V1 counts that element's sites, in the structure's order.", "The formation energy is relative to hcp Mg, V's fitted energy and O₂'s fitted energy.", "The relaxed crystal is itself among the listed phases, one from the Materials Project.", "Its gap is called direct or indirect in the zone of the magnetic cell, which is twice as large as the crystal's primitive cell and folds its bands.", "In our tests on six oxides and oxyhalides of Ti or V with one d electron, the gap in r²SCAN with a U was 0.1 to 0.7 eV too narrow in three, but about 0.8 too wide in the three whose measured gaps are only 0.1 to 0.2 eV.", "r²SCAN+U can choose the wrong magnetic order, or give one to a crystal that really has none.", "A U can give moments to a compound with one d electron that really has none, as it does the metal SrVO₃, and VO₂, whose ions really pair."], "caution": "Some of these results are doubtful; see the notes after them.", "values": {"formation_energy_eV_per_atom": -2.639, "energy_above_hull_meV_per_atom": 51, "band_gap_eV": 0.86, "gap_is_direct": false, "least_direct_gap_eV": 0.98, "density_g_per_cm3": 4.01, "volume_Å3_per_atom": 10.5, "magnetic_order": "antiferromagnetic", "kind_of_order_is_decided_in_this_method": true, "net_moment_μB_per_formula_unit": 0.0, "dimensions_of_bonding": 3, "is_polar": false, "nearest_neighbours_Å": {"V–O": 1.83, "Mg–O": 2.04}, "neighbours": {"Mg": "6 O at 2.04 to 2.19 Å [MgO₆ trigonal prism]", "V1": "6 O (2 at 1.83 and 4 at 1.98 Å) [VO₆ octahedron, angles 84 to 96°]", "V2": "6 O (2 at 1.85, 2 at 1.87 and 2 at 2.11 Å) [VO₆ octahedron, uneven bonds, angles 79 to 96°]", "O1": "3 V (1 at 1.83 and 2 at 2.11 Å) and 1 Mg at 2.18 Å", "O2": "2 V at 1.87 Å and 1 Mg at 2.04 Å", "O3": "2 V at 1.85 and 1.98 Å and 2 Mg at 2.12 and 2.19 Å"}, "shortest_distances_of_other_pairs_Å": {"V–V": 2.63, "Mg–V": 3.16, "Mg–Mg": 3.42}, "lowest_mixture_of_other_formulas": [{"formula": "Mg3V2O8", "space_group": "Cmce", "share_of_atoms": 0.5, "formation_energy_eV_per_atom": -2.774, "structure_is_from": "the Materials Project"}, {"formula": "V3O5", "space_group": "P-1", "share_of_atoms": 0.308, "formation_energy_eV_per_atom": -2.519, "structure_is_from": "the Materials Project"}, {"formula": "MgVO3", "space_group": "Cmcm", "share_of_atoms": 0.192, "formation_energy_eV_per_atom": -2.749, "structure_is_from": "the Materials Project"}], "energy_above_that_mixture_meV_per_atom": 51}, "structure": {"cell": {"a": 10.41, "b": 5.891, "c": 4.78, "beta": 111.38}, "sites": [["Mg", "4i", 0.2724, 0, 0.8414], ["V", "2a", 0, 0, 0], ["V", "4h", 0, 0.2765, 0.5], ["O", "4i", 0.1053, 0, 0.4023], ["O", "4i", 0.3922, 0, 0.5847], ["O", "8j", 0.116, 0.2263, 0.8941]], "relaxed_in": "r²SCAN+U (U = 1 eV on V)", "before_relaxation": {"source": "a calculated one from the Alexandria database", "space_group": "C2/m", "cell": {"a": 10.077, "b": 5.976, "c": 4.95, "beta": 102.92}, "sites": [["Mg", "4i", 0.287, 0, 0.9031], ["V", "2a", 0, 0, 0], ["V", "4h", 0, 0.2636, 0.5], ["O", "4i", 0.1011, 0, 0.3622], ["O", "4i", 0.396, 0, 0.6091], ["O", "8j", 0.1191, 0.2263, 0.8613]]}}, "notes_on_the_results": {"notes": ["Through its 6 O, Mg shares edges with 2 Mg and 3 V, and corners with 7 V. Through its 6 O, V1 shares edges with 2 Mg and 4 V, and corners with 6 Mg. Through its 6 O, V2 shares edges with 2 Mg and 4 V, and corners with 4 Mg.", "Another structure of this formula, one from the Materials Project in space group P31c, lies 8 meV per atom below the crystal. That structure has a formation energy of −2.647 eV per atom and 10.6 Å³ per atom, and is listed with 26 atoms in its primitive cell. On its own mesh of k-points, that structure's gap is 1.2 eV in r²SCAN+U (a full calculation may find another magnetic order, and a gap that differs by about 1 eV).", "Occupations of the d shells' natural orbitals, out of 1 for each spin, with U = 1 eV on V: V1, majority 0.98, 0.37, 0.29, 0.27, 0.21 and minority 0.32, 0.28, 0.18, 0.17, 0.11; V2, majority 0.95, 0.37, 0.29, 0.25, 0.22 and minority 0.33, 0.28, 0.20, 0.18, 0.15.", "The electrons with a U may settle in several states, and this is the lowest that a search found in this cell."]}, "run_times": {"relaxation_and_ground_state": ["The learned potential PET-OMat, first guess at the structure, which DFT may not use (13 atoms): 10 s on 4 vCPUs (Intel Xeon).", "r²SCAN+U single point, 18 runs (13 atoms): from 9 s (96 k-points, light settings) to 23 s (135 k-points, spin-polarised, light settings) on 4 vCPUs (AMD EPYC), summing to 4.9 min.", "r²SCAN+U single point, 29 runs (spin-polarised): from 7 s (26 atoms, 48 k-points, light settings) to 48 s (26 atoms, 192 k-points) on 16 vCPUs (AMD EPYC), summing to 7.0 min.", "r²SCAN+U search for the lowest filling of the orbitals, 3 runs (spin-polarised, light settings): from 16 s to 1.8 min (both of those: 26 atoms, 12 k-points) on 4 vCPUs (AMD EPYC), summing to 2.8 min.", "r²SCAN+U relaxation, 10 runs (spin-polarised): from 12 s (13 atoms, 135 k-points, 2 steps) to 76 s (26 atoms, 80 k-points, 12 steps) on 16 vCPUs (AMD EPYC), summing to 4.9 min.", "r²SCAN+U single point with band energies, 3 runs (26 atoms, 192 k-points, spin-polarised): from 33 s (bands at 59 k-points) to 64 s (bands at 280 k-points) on 16 vCPUs (AMD EPYC), summing to 2.2 min.", "Together these used 4.3 vCPU-hours."]}}